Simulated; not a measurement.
{"material": "amorphous Si₅₃Zr₂₃Ca₁₈Y₆ oxynitride with 17% N", "family": "silicate glasses and oxynitrides", "design": {"base": "Si", "second": "Ca", "second_percent": 18, "third": "Zr", "third_percent": 23, "fourth": "Y", "fourth_percent": 6, "nitrogen": 17}, "nominal_atomic_percent": {"Ca": 6.79, "N": 10.58, "O": 51.68, "Si": 20.0, "Y": 2.26, "Zr": 8.68}, "method": "One cell of this glass, which learned potentials quenched from the melt and DFT then relaxed. One cell's values scatter about the glass's. Springs kept the hot anions from pairing. So fast a quench leaves more disorder than a real glass has, and the composition may really crystallise or unmix. VASP then calculated the cells in r²SCAN+rVV10 at one k-point, without spin. A cell counts as relaxed if no force is over 0.15 eV/Å. A learned potential proposes how the ions follow a strain or a field, and directions in which it slides are pinned. That can leave one cell's modulus a fifth too high. The moduli are Voigt's averages, an upper bound. Neighbours are counted within 1.32 times the cation's usual distance to its three nearest anions, and their means are over the cations. The mean bond length averages each kind of bond's median. The formation energy is from the elements' crystals and molecules, whose runs had their own cutoff and k-meshes, with no correction. The electrons' responses are plain r²SCAN's. The spectrum is of independent electrons on a finer mesh, with the empty bands raised by HSE06's shift. Tauc's line is fitted where α is 30,000 to 200,000 per cm, and no gap is given where it ends well below the cells' lowest transitions. The index is at 633 nm, from ε∞ in a finite field, with that spectrum's dispersion.", "check_against_measurements": {"summary": "Against measurements on dense films and bulk glasses of oxides and oxynitrides, this method's mean error, and its root-mean-square error in a change, were: density 1% low and 5% (45 cases); Young's modulus 18% low and 21% (29 cases); index 1% high and 3% (34 cases); dielectric constant κ 3% low and 37% (76 cases); Tauc gap 13% low and 23% (31 cases, and 1 with no value). Over amorphous materials of all sorts, they were 1% high and 2% for 50 bond lengths, and 1% high and 13% for 53 coordination numbers. No formation energy or thermal conductivity was compared.", "properties": {"density": {"bar": "met", "least_change_taken_as_resolved": "12%"}, "Young's modulus": {"bar": "missed, with an error in a change of 21% (23% among films), against a bar of 11% and 64% for predicting no change", "least_change_taken_as_resolved": "26%"}, "refractive index": {"bar": "missed, with an error in a change of 4.1% among films, against a bar of 3.5% and 19% for predicting no change", "least_change_taken_as_resolved": "7%"}, "dielectric constant κ": {"bar": "missed, with an error in a change of 37% (45% among films), against a bar of 15% and 90% for predicting no change", "least_change_taken_as_resolved": "45%"}, "Tauc gap": {"bar": "missed, with an error in a change of 23%, against a bar of 9% and 39% for predicting no change", "least_change_taken_as_resolved": "26%"}, "mean bond length": {"bar": "missed, with an error in a change of 2.7% among films, against a bar of 2% and 22% for predicting no change", "least_change_taken_as_resolved": "4%"}, "mean coordination number": {"bar": "missed, with an error in a change of 13% (15% among films), against a bar of 10% and 69% for predicting no change", "least_change_taken_as_resolved": "17%"}}}, "atoms_in_the_cell": {"Ca": 7, "N": 10, "O": 51, "Si": 19, "Y": 2, "Zr": 9}, "density_g_per_cm3": 3.504, "youngs_modulus_gpa": 93.706, "mean_coordination": 5.0, "mean_bond_length_angstrom": 2.005, "formation_energy_ev_per_atom": -2.919, "static_dielectric_constant": 10.448, "refractive_index": 1.832, "tauc_gap_ev": 4.482, "bulk_modulus_gpa": 74.916, "shear_modulus_gpa": 36.277, "electronic_dielectric_constant": 3.266, "hse06_gap_between_levels_at_gamma_ev": 4.479, "failures": [], "structure_from_the_learned_potential": {"cubic_cell_side_angstrom": 11.033, "positions_angstrom": {"Ca": [[7.673, 11.021, 6.208], [3.729, 6.248, 3.721], [9.941, 4.209, 2.971], [1.115, 1.238, 2.643], [8.537, 6.58, 8.233], [9.678, 3.016, 7.693], [5.241, 1.303, 2.76]], "N": [[5.031, 9.068, 11.011], [2.634, 2.69, 8.273], [3.65, 0.041, 1.492], [10.516, 8.338, 2.113], [10.677, 8.685, 5.05], [10.91, 7.979, 9.25], [10.231, 10.566, 9.379], [6.871, 3.787, 10.312], [1.888, 4.325, 10.649], [8.825, 9.028, 7.46]], "O": [[0.032, 1.375, 6.829], [4.27, 4.567, 9.378], [8.663, 1.214, 10.722], [3.387, 8.451, 8.306], [0.667, 6.077, 1.361], [6.118, 10.036, 2.214], [8.213, 9.278, 4.036], [10.565, 3.388, 5.261], [3.841, 0.397, 7.665], [1.922, 1.699, 0.414], [3.223, 5.383, 1.588], [1.328, 7.282, 6.602], [1.361, 10.167, 3.211], [7.45, 10.386, 9.463], [7.275, 2.069, 1.603], [10.913, 6.095, 3.894], [1.872, 7.541, 3.214], [3.564, 2.678, 3.296], [5.403, 2.508, 8.241], [2.803, 10.735, 9.873], [1.699, 1.917, 4.843], [6.876, 4.492, 1.899], [10.451, 0.845, 4.273], [7.319, 7.151, 6.018], [8.342, 5.928, 3.525], [6.104, 9.839, 7.43], [6.83, 0.492, 4.189], [9.366, 4.184, 0.592], [0.979, 10.364, 0.631], [4.207, 6.648, 5.904], [3.905, 8.868, 2.85], [6.435, 4.896, 7.837], [1.082, 3.456, 2.089], [6.758, 7.915, 9.049], [6.419, 7.078, 1.975], [9.228, 4.626, 9.083], [0.683, 9.667, 7.315], [8.586, 8.942, 0.277], [10.088, 1.938, 1.687], [1.895, 5.314, 8.157], [11.021, 2.333, 9.442], [8.586, 10.95, 2.206], [7.929, 6.254, 10.657], [2.44, 9.159, 5.21], [9.772, 5.976, 6.386], [4.946, 2.86, 0.976], [5.827, 5.418, 4.052], [2.553, 4.478, 4.892], [8.442, 1.235, 7.996], [4.083, 2.477, 5.922], [2.333, 7.053, 10.605]], "Si": [[2.047, 5.815, 0.515], [8.372, 4.73, 10.434], [8.734, 0.374, 9.333], [6.472, 3.335, 0.857], [2.443, 9.054, 3.571], [1.043, 8.744, 5.97], [7.338, 9.223, 8.294], [0.388, 7.058, 2.659], [0.117, 1.859, 5.328], [5.749, 3.943, 8.964], [7.354, 10.374, 3.207], [2.988, 2.94, 4.801], [10.317, 9.285, 8.255], [6.869, 5.808, 2.844], [4.615, 9.682, 1.497], [2.669, 4.162, 9.067], [3.996, 1.997, 7.542], [2.41, 0.087, 0.361], [8.675, 1.28, 1.28]], "Y": [[0.79, 5.289, 5.926], [1.287, 0.802, 8.511]], "Zr": [[1.811, 7.334, 8.672], [2.988, 3.351, 1.358], [10.543, 9.017, 0.032], [0.075, 3.155, 0.118], [9.076, 7.215, 5.04], [6.904, 7.978, 0.155], [10.303, 9.84, 3.488], [4.505, 9.825, 8.962], [5.847, 5.872, 6.084]]}}, "structure_relaxed_by_dft": {"cubic_cell_side_angstrom": 10.948, "positions_angstrom": {"Ca": [[6.523, 0.556, 6.647], [3.536, 6.317, 3.94], [9.67, 4.179, 3.181], [1.193, 1.292, 2.665], [8.82, 6.461, 8.429], [9.629, 2.971, 7.748], [5.195, 1.25, 2.785]], "N": [[5.1, 9.034, 10.888], [2.646, 2.608, 8.248], [3.656, 10.947, 1.523], [10.378, 8.322, 1.954], [10.639, 8.641, 4.905], [10.835, 7.879, 9.065], [9.966, 10.43, 9.119], [6.873, 3.833, 10.364], [1.926, 4.318, 10.554], [8.863, 8.675, 7.136]], "O": [[0.032, 1.319, 6.872], [4.31, 4.573, 9.259], [8.142, 0.828, 10.622], [3.295, 8.593, 8.279], [0.584, 6.061, 1.211], [6.021, 9.957, 2.337], [8.128, 9.071, 4.026], [10.472, 3.326, 5.305], [4.302, 0.461, 7.41], [2.002, 1.737, 0.463], [3.141, 5.429, 1.633], [1.425, 7.233, 6.399], [1.279, 10.083, 2.904], [7.164, 10.168, 8.751], [7.286, 2.078, 1.679], [10.76, 6.039, 3.797], [1.76, 7.488, 3.093], [3.496, 2.609, 3.302], [5.472, 2.53, 8.219], [3.251, 0.092, 9.704], [1.745, 1.889, 4.955], [6.764, 4.478, 2.091], [10.463, 0.856, 4.206], [7.102, 7.304, 6.296], [8.127, 5.974, 3.787], [5.822, 9.361, 6.987], [6.697, 0.439, 4.36], [9.202, 4.068, 0.934], [1.201, 10.263, 0.026], [4.143, 6.371, 6.254], [3.845, 8.663, 2.698], [6.641, 4.804, 7.836], [0.99, 3.451, 2.08], [6.802, 7.677, 8.865], [6.477, 7.096, 1.893], [9.515, 4.462, 9.425], [0.722, 9.575, 7.187], [8.502, 9.05, 0.093], [10.072, 1.586, 1.349], [1.889, 5.243, 8.052], [10.894, 2.177, 9.492], [8.428, 10.852, 2.334], [8.108, 6.238, 10.667], [2.442, 9.164, 4.977], [9.654, 5.882, 6.417], [4.913, 2.849, 1.038], [5.62, 5.629, 4.072], [2.489, 4.466, 4.842], [8.214, 1.383, 7.988], [4.167, 2.619, 5.912], [2.37, 7.046, 10.458]], "Si": [[2.03, 5.827, 0.47], [8.407, 4.676, 10.593], [8.421, 0.234, 9.115], [6.443, 3.342, 0.987], [2.371, 9.0, 3.333], [1.094, 8.709, 5.81], [7.17, 8.65, 7.573], [0.273, 7.002, 2.545], [0.137, 1.8, 5.369], [5.824, 3.957, 8.962], [7.232, 10.243, 3.374], [2.989, 2.948, 4.816], [10.216, 9.159, 8.029], [6.756, 5.894, 2.912], [4.628, 9.563, 1.475], [2.693, 4.121, 8.985], [4.039, 2.047, 7.521], [2.603, 0.189, 0.244], [8.537, 1.109, 1.195]], "Y": [[0.721, 5.236, 5.883], [1.181, 0.682, 8.622]], "Zr": [[1.875, 7.3, 8.512], [2.964, 3.409, 1.394], [10.496, 8.976, 10.844], [0.027, 3.216, 0.148], [8.969, 7.356, 5.241], [6.926, 7.938, 0.025], [10.153, 9.809, 3.378], [4.703, 9.778, 8.846], [5.849, 5.777, 6.15]]}}, "run_times": ["melt and quench on the learned potential PET-MAD-S 1.6 (with VASP's single points, to correct its pressure), 6 runs (95 to 101 atoms): 4,127 to 8,239 s each on 4 vCPUs (AMD EPYC, Intel Xeon).", "r²SCAN+rVV10 relaxation in VASP, 6 runs (95 to 101 atoms): 230 to 1,354 s each on 16 vCPUs (AMD EPYC, Intel Xeon).", "r²SCAN response to a field in VASP, 4 runs (95 to 101 atoms): 712 to 2,716 s each on 16 vCPUs (AMD EPYC, Intel Xeon).", "r²SCAN+rVV10 force constants in VASP, 4 runs (95 to 101 atoms): 374 to 827 s each on 16 vCPUs (AMD EPYC, Intel Xeon).", "r²SCAN+rVV10 elastic constants in VASP, 6 runs (95 to 101 atoms): 710 to 1,462 s each on 16 vCPUs (AMD EPYC, Intel Xeon).", "HSE06 levels in VASP, 4 runs (95 to 101 atoms): 199 to 212 s each on 16 vCPUs (AMD EPYC).", "r²SCAN optical spectrum in VASP, 4 runs (95 to 101 atoms): 436 to 775 s each on 16 vCPUs (AMD EPYC, Intel Xeon)."]}